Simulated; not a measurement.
{"formula": "PtSe2", "space_group": "P-3m1", "property": "relaxed structure and ground state", "method": {"name": "PBE", "program": "VASP 6.6.1", "in_general": "The crystal is relaxed with density functional theory in VASP, a plane-wave PAW code, using PBE, a GGA functional, with spin. DFT starts from a learned potential's guess (PET-MAD or PET-OMat) where that lies near the starting structure, and from the starting structure too where the guess goes far. A few collinear magnetic orders are tried wherever a moment survives, and the relaxation keeps the starting symmetry unless such an order lowers it. All this is at 0 K, for perfectly ordered crystals, without zero-point energy, spin–orbit coupling, a Hubbard U or long-range dispersion forces. VASP gives the energies, forces and stresses, and our own optimiser moves the atoms and the cell, with the stress corrected for the finite cutoff."}, "caution": "Some of these results are doubtful; see the notes after them.", "structure": {"cell": {"a": 3.752, "c": 6.528}, "sites": [["Pt", "1a", 0, 0, 0], ["Se", "2d", "1/3", "2/3", 0.2002]], "relaxed_in": "PBE", "starting_structure": "a measured one from the Crystallography Open Database", "before_relaxation": {"space_group": "P-3m1", "cell": {"a": 3.731, "c": 5.072}, "sites": [["Pt", "1a", 0, 0, 0], ["Se", "2d", "1/3", "2/3", 0.25]]}}, "values": {"volume_Å3_per_atom": 26.53, "density_g_per_cm3": 7.36, "formation_energy_eV_per_atom": -0.396, "band_gap_eV": 0.83, "least_direct_gap_eV": 1.01, "magnetic_order": "none"}, "measured": ["Measured at an unlisted temperature: a = 3.731 Å and c = 5.072 Å (Zeitschrift für Physikalische Chemie, Abteilung B: Chemie der Elementarprozesse, Aufbau der Materie 2, 349, 1929; COD 1539198). Cells that old were often given in kX units, and so may be 0.2% too short. The relaxed volume is 30.2% larger. In the measured cell, the relaxed fractional coordinates put every atom within 0.26 Å of its measured place."], "notes_on_the_results": {"notes": ["Relaxed PtSe₂: space group P-3m1, 3 atoms in the primitive cell, 26.53 Å³ per atom, 7.36 g/cm³", "Neighbours: Pt has 6 Se at 2.53 Å [PtSe₆ octahedron, angles 84 to 96°]. Se has 3 Pt at 2.53 Å. The shortest Pt–Pt distance is 3.75 Å.", "The strongest bonds, judged by their lengths, form layers, and the shortest contact between those is Se–Se at 4.47 Å.", "DFT ends in this structure from a learned potential's guess, which lay near the starting structure.", "Formation energy: −0.396 eV per atom, from fcc Pt (space group Fm-3m) and trigonal Se (space group P3_121).", "Magnetism: no moments survive from a start with parallel spins.", "Band gap (PBE): 0.83 eV, indirect, from a point near k = (0.12, 0.09, 0) to a point near k = (0, 0.26, 0.31). The least direct gap is 1.01 eV, at a point near k = (0, 0.24, 0.25). Here k is in the reciprocal axes of the conventional cell."], "on_the_method": {"caveats": ["Its layers, chains or molecules are all but unbound in this functional, so its volume probably depends on where the relaxation stopped."]}}, "run_times": {"this_calculation": ["VASP, PBE single point (3 atoms, 100 k-points, spin-polarised, light settings): 17 s on 16 vCPUs (AMD EPYC).", "The learned potential PET-OMat, finite-difference Hessian to precondition DFT's relaxation, 3 runs (3 atoms): 9 to 10 s each on 4 vCPUs (AMD EPYC), summing to 28 s.", "VASP, PBE relaxation, 3 runs (3 atoms): from 25 s (144 k-points, 4 steps) to 46 s (144 k-points, 8 steps) on 16 vCPUs (Intel Xeon), summing to 99 s.", "VASP, PBE single point with band energies (3 atoms, 144 k-points, bands at 169 k-points): 30 s on 16 vCPUs (AMD EPYC).", "Together these used 41 vCPU-minutes."]}}